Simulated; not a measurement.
{"material": "amorphous SiO₂/largely crystalline HfO₂ with an oxide layer of Ba", "family": "dipole layers between amorphous silica and largely crystalline hafnia", "design": {"dopant": "Ba", "codopant": null, "share": 50}, "added_cations_1e14_per_cm2": {"Ba": 7.26}, "method": "Learned potentials made this structure. NEP89 quenched the two films, and PET-MAD relaxed them, and then, with every mass set to 25 u, melted the middle of the stack at 5000 K, held it at 3200 K for 4.5 ps, cooled it to 1400 K in 9 ps and then to 100 K, and relaxed it. r²SCAN at 500 eV (PAW, Γ point, dipole correction) then relaxed it for up to 12 steps, towards 0.12 eV/Å. Atoms tagged 0 stayed where the potentials put them, and those tagged 2 moved as one body. The undoped stacks' and crystalline oxides' values were calculated beforehand in the DFT code, with the same PAW files. A threshold shift is the vacuum step of a blank, which is the same stack with a layer of HfO₂, less this stack's.", "check_against_measurements": "This method missed its check: for six elements, differences between mean shifts were 0.32 V off, where 0.25 was allowed and predicting no change gives 0.44. That supports a large change's direction, and not its size. The other quantities are unchecked. No measured shift was compared for Ba.", "limits": "There is no silicon channel, gate metal or fixed charge, and the layer was put at the interface by hand. The potentials have no explicit long-range electrostatics. PET-MAD's energies favour large dipoles more than r²SCAN's do, so it probably exaggerates differences between layers. The slab's free faces can set its gap. The melt's height is fixed by an assumed volume for each oxide, which the added thickness mostly repeats.", "note": "This is one small glass. Its step scatters from glass to glass by 0.6 to 1.2 V, depending on the layer, so only the mean of many is a prediction. A state's shares are as the DFT code divides it among the atoms, and another division would give other shares.", "zero_of_the_shifts": "The blank only adds HfO₂ to HfO₂, which should shift nothing, yet its vacuum step lies 0.26 ± 0.05 V from that of the stack with no layer, for an unknown cause. So the zero of these shifts is unsure by about that much, and those from the blank were mostly more negative than the measured ones.", "threshold_shift_of_all_cells_V": {"mean": -1.329, "standard_error": 0.079, "cells": 126, "mean_from_the_stack_with_no_layer": -1.066}, "r2SCAN": {"vacuum_step_hafnia_less_silica_eV": 0.242, "slab_gap_eV": 3.22, "highest_filled_state_shares": {"Si": 0.0, "O": 0.95, "Hf": 0.04, "Ba": 0.0}, "lowest_empty_state_shares": {"Si": 0.05, "O": 0.58, "Hf": 0.05, "Ba": 0.32}, "threshold_shift_V": -2.108, "largest_force_left_eV_per_angstrom": 0.065, "dopants": {"Ba": {"effective_coordination_number": 5.24, "oxygen_bond_angstrom": 2.646, "share_of_its_oxygens_on_Si": 0.47, "share_of_its_oxygens_on_Hf": 0.53}}, "Si_O_Si_bridges": 45, "oxygens_on_one_Si": 6, "O_O_bonds": 0}, "structure_from_the_learned_potentials": {"cell_angstrom": [10.5, 10.5, 30.0], "elements": "Si O O O O Si O Si O O O O O O O O Si O O O O Si Si O Si Si Si Si O O O O O O O O O Si O O O Si Si O O O Si O Si Si Si Si O O Si O O O O O O O Si Si O O Si Si O Si O O O O O O O Hf O O O O O O Hf Hf Hf Hf Hf Hf Hf O O Hf Hf Hf Hf Hf Hf Hf Hf Hf Hf O O O O O Hf O O O Hf O O Hf O O O O O O O O O O O O O Hf O O Hf O O O O O Hf O O O O O Ba O Ba Ba O Ba O Ba O O Ba O O Ba Ba O", "tags": "0000011001100101111111111000100010000001101111100111010010010100111111102211121211121211122221211111122122122111212211122212221222112222111221121111111111111111", "positions_angstrom": [[9.438, 1.567, 7.469], [3.667, 6.087, 7.628], [10.252, 8.343, 5.848], [7.912, 2.169, 7.622], [0.241, 3.894, 8.75], [1.287, 8.133, 11.895], [7.114, 1.697, 14.499], [0.986, 3.529, 7.376], [6.335, 0.138, 7.383], [6.852, 5.724, 11.585], [4.626, 0.017, 11.095], [3.45, 8.221, 9.151], [4.907, 9.695, 5.491], [1.169, 1.869, 11.022], [9.073, 8.654, 8.348], [0.863, 3.862, 12.777], [1.623, 5.167, 12.082], [6.498, 1.634, 11.919], [1.12, 5.326, 10.571], [4.481, 9.369, 13.61], [2.832, 8.552, 11.638], [6.46, 7.063, 10.771], [6.64, 2.572, 13.276], [0.721, 9.135, 13.042], [10.21, 4.97, 9.805], [6.342, 1.71, 7.738], [2.511, 9.424, 8.561], [1.383, 8.343, 6.052], [1.55, 10.13, 15.413], [2.467, 2.821, 7.499], [5.47, 8.047, 7.432], [5.261, 2.635, 6.922], [7.778, 3.705, 13.004], [9.355, 0.16, 6.688], [1.267, 4.969, 6.702], [10.402, 2.577, 6.613], [9.43, 6.233, 9.088], [3.481, 10.419, 5.903], [10.253, 1.352, 8.863], [1.681, 10.24, 9.675], [5.553, 6.582, 9.52], [2.72, 5.62, 6.382], [3.941, 3.352, 12.448], [9.138, 4.467, 10.921], [5.939, 1.676, 9.326], [5.581, 8.151, 11.597], [1.354, 2.278, 12.547], [7.583, 8.795, 6.103], [6.082, 9.27, 6.568], [5.313, 1.458, 10.774], [4.322, 9.164, 12.054], [9.344, 7.751, 9.661], [2.229, 6.995, 5.618], [9.766, 0.004, 11.027], [9.071, 9.065, 6.759], [2.196, 9.582, 5.333], [9.465, 10.022, 14.682], [1.453, 8.596, 7.658], [3.56, 4.339, 5.715], [7.91, 7.854, 10.509], [3.37, 10.364, 7.543], [0.162, 7.963, 10.678], [4.518, 7.212, 8.44], [3.714, 2.834, 6.402], [0.524, 1.299, 13.533], [8.991, 6.004, 13.185], [0.501, 10.284, 14.241], [8.24, 5.057, 12.173], [3.212, 4.8, 12.28], [0.4, 0.674, 10.161], [4.353, 2.75, 11.015], [3.457, 1.497, 5.472], [0.259, 9.805, 22.641], [3.764, 2.031, 22.849], [9.613, 5.35, 16.381], [7.143, 3.476, 19.086], [5.449, 3.427, 21.04], [7.262, 0.559, 24.229], [5.595, 8.628, 20.856], [7.258, 9.805, 22.642], [8.68, 2.37, 17.128], [5.308, 5.85, 20.223], [1.988, 5.976, 20.941], [5.51, 6.966, 24.66], [7.203, 4.819, 20.568], [3.762, 0.557, 24.228], [9.023, 2.175, 19.165], [7.281, 10.078, 20.556], [1.941, 7.316, 19.471], [2.01, 8.396, 23.125], [9.011, 3.149, 23.145], [9.009, 4.523, 24.614], [2.012, 1.709, 24.665], [9.044, 7.406, 19.533], [5.511, 8.396, 23.125], [0.289, 10.168, 20.443], [0.808, 5.068, 17.37], [5.536, 2.038, 19.475], [5.689, 7.426, 19.017], [3.576, 4.563, 20.381], [3.813, 9.953, 20.417], [7.26, 5.815, 24.239], [3.76, 5.816, 24.239], [7.416, 8.717, 18.898], [9.01, 6.964, 24.66], [5.509, 9.77, 24.592], [2.07, 8.636, 21.013], [2.009, 4.523, 24.614], [5.512, 3.148, 23.146], [7.474, 6.179, 18.934], [0.111, 3.599, 18.847], [2.095, 0.536, 20.309], [0.26, 5.815, 24.238], [0.157, 6.17, 19.046], [3.759, 4.556, 22.66], [0.262, 0.559, 24.228], [4.144, 3.336, 18.734], [10.348, 0.726, 18.719], [8.957, 8.693, 21.028], [0.26, 4.557, 22.658], [5.51, 4.524, 24.613], [7.261, 4.557, 22.659], [2.691, 5.468, 18.637], [0.261, 2.034, 22.849], [9.014, 9.768, 24.593], [2.009, 6.965, 24.658], [7.218, 0.946, 18.978], [3.761, 7.279, 22.843], [0.26, 7.278, 22.841], [9.011, 8.394, 23.125], [8.99, 5.951, 20.921], [9.012, 3.432, 20.948], [2.013, 3.148, 23.145], [9.012, 1.708, 24.667], [7.26, 7.278, 22.842], [7.263, 2.033, 22.85], [1.777, 6.61, 16.408], [5.366, 6.864, 17.129], [0.27, 4.69, 20.598], [5.514, 1.708, 24.667], [2.012, 9.77, 24.593], [1.972, 3.426, 20.972], [5.501, 0.677, 20.959], [3.756, 9.804, 22.64], [9.7, 3.085, 14.985], [4.353, 0.514, 18.681], [3.564, 8.673, 15.96], [7.757, 0.136, 16.628], [2.882, 2.298, 13.078], [3.86, 4.821, 16.446], [5.211, 3.409, 13.467], [10.266, 7.29, 14.933], [8.998, 0.719, 20.795], [3.709, 8.304, 18.962], [7.954, 9.914, 12.464], [0.275, 8.588, 19.103], [1.6, 3.638, 16.287], [2.051, 1.618, 17.93], [7.319, 4.722, 16.92], [1.383, 6.66, 12.709]]}, "structure_after_r2SCAN": {"cell_angstrom": [10.5, 10.5, 30.0], "elements": "Si O O O O Si O Si O O O O O O O O Si O O O O Si Si O Si Si Si Si O O O O O O O O O Si O O O Si Si O O O Si O Si Si Si Si O O Si O O O O O O O Si Si O O Si Si O Si O O O O O O O Hf O O O O O O Hf Hf Hf Hf Hf Hf Hf O O Hf Hf Hf Hf Hf Hf Hf Hf Hf Hf O O O O O Hf O O O Hf O O Hf O O O O O O O O O O O O O Hf O O Hf O O O O O Hf O O O O O Ba O Ba Ba O Ba O Ba O O Ba O O Ba Ba O", "tags": "0000011001100101111111111000100010000001101111100111010010010100111111102211121211121211122221211111122122122111212211122212221222112222111221121111111111111111", "positions_angstrom": [[9.438, 1.567, 7.469], [3.667, 6.087, 7.628], [10.252, 8.343, 5.848], [7.912, 2.169, 7.622], [0.241, 3.894, 8.75], [1.224, 8.112, 11.947], [7.004, 1.582, 14.342], [0.986, 3.529, 7.376], [6.335, 0.138, 7.383], [6.773, 5.702, 11.556], [4.538, -0.043, 11.011], [3.45, 8.221, 9.151], [4.907, 9.695, 5.491], [1.072, 1.856, 11.053], [9.073, 8.654, 8.348], [0.702, 3.845, 12.816], [1.476, 5.144, 12.142], [6.37, 1.636, 11.808], [0.974, 5.307, 10.636], [4.376, 9.422, 13.58], [2.762, 8.504, 11.626], [6.411, 7.058, 10.771], [6.506, 2.524, 13.188], [0.708, 9.131, 13.103], [10.128, 4.93, 9.797], [6.342, 1.71, 7.738], [2.511, 9.424, 8.561], [1.383, 8.343, 6.052], [1.231, 10.28, 15.506], [2.467, 2.821, 7.499], [5.47, 8.047, 7.432], [5.261, 2.635, 6.922], [7.635, 3.668, 12.924], [9.355, 0.16, 6.688], [1.267, 4.969, 6.702], [10.402, 2.577, 6.613], [9.43, 6.233, 9.088], [3.481, 10.419, 5.903], [10.253, 1.352, 8.863], [1.681, 10.256, 9.66], [5.533, 6.566, 9.506], [2.72, 5.62, 6.382], [3.777, 3.283, 12.432], [8.976, 4.331, 10.773], [5.834, 1.68, 9.284], [5.521, 8.132, 11.601], [1.183, 2.268, 12.589], [7.583, 8.795, 6.103], [6.082, 9.27, 6.568], [5.166, 1.425, 10.711], [4.24, 9.144, 12.04], [9.319, 7.748, 9.68], [2.229, 6.995, 5.618], [9.73, -0.075, 10.974], [9.071, 9.065, 6.759], [2.196, 9.582, 5.333], [9.245, 9.943, 14.569], [1.453, 8.596, 7.658], [3.56, 4.339, 5.715], [7.858, 7.84, 10.484], [3.37, 10.364, 7.543], [0.119, 7.948, 10.713], [4.518, 7.212, 8.44], [3.714, 2.834, 6.402], [0.294, 1.292, 13.513], [9.019, 5.905, 12.964], [0.289, 10.288, 14.239], [8.152, 4.965, 12.056], [3.064, 4.739, 12.275], [0.372, 0.648, 10.166], [4.151, 2.662, 10.99], [3.457, 1.497, 5.472], [-0.401, 9.824, 22.575], [3.104, 2.05, 22.783], [9.095, 5.373, 16.262], [6.508, 3.48, 19.009], [4.809, 3.43, 20.962], [6.602, 0.578, 24.164], [4.952, 8.649, 20.775], [6.598, 9.824, 22.577], [8.092, 2.436, 17.061], [4.667, 5.855, 20.163], [1.342, 5.999, 20.876], [4.85, 6.985, 24.595], [6.557, 4.816, 20.508], [3.102, 0.576, 24.162], [8.377, 2.224, 19.12], [6.642, 10.103, 20.493], [1.307, 7.34, 19.402], [1.35, 8.415, 23.06], [8.351, 3.168, 23.079], [8.349, 4.542, 24.548], [1.352, 1.728, 24.599], [8.406, 7.402, 19.503], [4.851, 8.415, 23.059], [-0.378, 10.171, 20.375], [0.235, 5.098, 17.357], [4.899, 2.033, 19.39], [5.079, 7.437, 18.999], [2.937, 4.563, 20.344], [3.154, 9.965, 20.357], [6.6, 5.835, 24.174], [3.1, 5.835, 24.173], [6.803, 8.722, 18.836], [8.35, 6.984, 24.594], [4.849, 9.789, 24.526], [1.416, 8.657, 20.932], [1.348, 4.542, 24.548], [4.852, 3.167, 23.08], [6.841, 6.177, 18.884], [-0.512, 3.612, 18.789], [1.422, 0.545, 20.236], [-0.4, 5.834, 24.172], [-0.481, 6.178, 18.994], [3.099, 4.575, 22.594], [-0.398, 0.578, 24.162], [3.508, 3.334, 18.673], [9.628, 0.696, 18.595], [8.319, 8.73, 20.961], [-0.4, 4.576, 22.593], [4.85, 4.543, 24.548], [6.601, 4.577, 22.593], [2.064, 5.456, 18.611], [-0.399, 2.053, 22.784], [8.354, 9.787, 24.527], [1.349, 6.984, 24.593], [6.585, 0.947, 18.883], [3.101, 7.298, 22.778], [-0.4, 7.298, 22.776], [8.351, 8.414, 23.06], [8.342, 5.973, 20.883], [8.354, 3.459, 20.875], [1.353, 3.167, 23.079], [8.352, 1.727, 24.601], [6.6, 7.298, 22.776], [6.603, 2.053, 22.785], [1.233, 6.673, 16.465], [4.791, 6.938, 17.079], [-0.361, 4.712, 20.552], [4.854, 1.727, 24.602], [1.352, 9.79, 24.528], [1.32, 3.441, 20.903], [4.85, 0.691, 20.882], [3.096, 9.823, 22.574], [9.362, 3.045, 14.983], [3.696, 0.498, 18.61], [3.247, 8.838, 16.079], [7.637, 0.039, 16.701], [2.714, 2.268, 13.125], [3.302, 4.886, 16.483], [5.082, 3.342, 13.399], [9.928, 7.269, 14.841], [8.354, 0.762, 20.728], [3.083, 8.308, 18.897], [7.8, 9.965, 12.407], [-0.377, 8.596, 19.025], [1.058, 3.686, 16.261], [1.426, 1.639, 17.901], [6.79, 4.722, 16.836], [1.312, 6.646, 12.768]]}, "run_times": ["melt and quench of 2 cells with the learned potential PET-MAD, 64 runs (160 atoms): 2,282 to 7,462 s each on 4 vCPUs (AMD EPYC, Intel Xeon).", "r²SCAN relaxation, 126 runs (160 atoms): 100 to 864 s each on 16 vCPUs (AMD EPYC, Intel Xeon).", "HSE06 single point, 4 runs (160 atoms): 441 to 710 s each on 16 vCPUs (AMD EPYC, Intel Xeon)."]}